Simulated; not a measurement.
{"reaction": "Zn(NEt2)2 → Zn(NEt2) + NEt2", "what": "Loss of NEt2 from bis(diethylamido)zinc as a radical, in the gas", "ligands": {"NEt2": "diethylamido"}, "about": "Each species is calculated as one uncharged molecule in vacuum, in its lowest form found, whatever its form in a real solid, liquid or vapour. Molecules are chosen to fill series, and some have never been made.", "series": ["Loss of NEt2 from M(NEt2)2 as a radical, in the gas", "Loss of X from Zn(NEt2)X as a radical, in the gas", "Loss of X from ZnX2 as a radical, in the gas", "Loss of NEt2 from Zn(NEt2)Z as a radical, in the gas"], "method": {"program": "The DFT code, in Gaussian basis sets, with all electrons and scalar relativity (X2C).", "structures": "Shapes, conformers and spins were searched with the learned potential OrbMol-v2. The lowest few of each spin were then relaxed in PBE0-D3(BJ), which also gave the harmonic vibrations. That used x2c-TZVPPall on C and H, and the energies' basis on other atoms.", "energies": "Single points on those structures, each with a search for lower electronic states, in x2c-TZVPPall (quadruple zeta from K on) with added diffuse functions, and with no counterpoise correction. Open shells are unrestricted, and so is a singlet where that lowers it. Each species has the spin that is lowest in ωB97M-V, which is the main method. ωB97M(2) is a double hybrid.", "CCSD(T)": "On restricted Hartree–Fock orbitals, in x2c-TZVPPall, plus MP2's change on going to x2c-QZVPPall with added diffuse functions. Hf to Hg instead have cc-pwCVTZ-PP and cc-pwCVQZ-PP, with core potentials. The valence is correlated, with any shells just under it, and the rest is frozen. It isn't extrapolated to a complete basis.", "thermal_terms": "An ideal gas at 1 bar, of rigid rotors with PBE0-D3(BJ)'s unscaled harmonic vibrations. The entropy of modes under about 100 cm⁻¹ is damped by Grimme's formula. Only one conformer counts, so entropies and free energies of floppy molecules are rough. All the methods share these terms, and the spin–orbit shift.", "charges_and_bond_orders": "Intrinsic charges and spin populations come from the DFT code's own form of intrinsic atomic orbitals, and bond orders are Wiberg–Mayer indices in similar orbitals.", "spin_orbit_coupling": "Only degenerate radicals' first-order lowering is counted, from their PBE0 orbitals, or for a free atom from the DFT code's built-in PBE atom."}, "check_against_measurements": "This reaction counts as unchecked, as the check had too few cases like it. On 36 measured main-group bond enthalpies (nearly all to H, halogens or alkyls, and none of them to Ga or In), ωB97M-V is off by a mean of 10 kJ/mol (3.1%), and passes the marks that were set beforehand.", "check_of_the_search": "Of 139 random reactions that were searched again, with 2.5 times the effort and other random starts, 0 of 263 species and 2 of 32 saddles came out over 4 kJ/mol lower. The largest fall in a barrier was 41 kJ/mol (13%). The reaction enthalpies moved by a mean of 0.1 kJ/mol (0.04%). That leaves out 1 whose repeat hadn't ended.", "products_less_reactants": {"enthalpy_at_298_K_kJ_per_mol": {"ωB97M-V": 305.0, "PBE0-D3(BJ)": 288.4, "r²SCAN-D4": 281.3, "ωB97M(2)": 313.5, "CCSD(T)": 325.8}, "agreement": "The 5 values agree on its sign. They span 45 kJ/mol, or 15% of ωB97M-V's.", "its_parts_kJ_per_mol": {"ωB97M-V electronic energy": 316.5, "spin–orbit shift": 0.0, "PBE0-D3(BJ) zero-point energy": -11.7, "heating to 298 K": 0.2}, "PBE0-D3(BJ)_entropy_at_298_K_J_per_mol_K": 200, "ωB97M-V_Gibbs_energy_at_1_bar_kJ_per_mol": {"298 K": 245, "500 K": 202, "700 K": 159}, "D3(BJ)_dispersion's_part_of_PBE0's_value_kJ_per_mol": 17.1}, "the_broken_bond_in_PBE0-D3(BJ)": {"ligand": "NEt2", "distances_Å": {"Zn–N": 1.801}, "bond_order": 0.53, "relaxed_force_constant_N_per_m": 347, "ligand's_intrinsic_charge_e": -0.67, "ligand's_Bader_charge_e": -0.53, "electronic_energy_to_part_the_unrelaxed_fragments_kJ_per_mol": 305, "their_relaxation_afterwards_kJ_per_mol": {"the rest": -4, "the ligand": -2}}, "ceilings_on_the_rate": {"method": "A rough ceiling, as no path was searched: the equilibrium constant, times the rate at which the two products would rejoin if every collision of hard spheres 5 Å across did so, and at most kT/h. A barrier to rejoining, a change of spin or the need to line up makes the real rate lower, perhaps by powers of ten. It's the forward rate alone, in the high-pressure limit, so a small molecule at a reactor's pressure can be far slower, and a surface far faster. The rates aren't checked against measurements, and an error of 10 kJ/mol changes one 8-fold at 300 °C. The methods share their entropies, whose error can be tenfold too, and isn't in the spread.", "200 °C": {"log10_of_the_rate_per_s": {"ωB97M-V": -13.2, "PBE0-D3(BJ)": -11.4, "r²SCAN-D4": -10.6, "ωB97M(2)": -14.2, "CCSD(T)": -15.5}, "spread_across_methods_in_powers_of_ten": 4.9, "in_ωB97M-V": {"set_by": "the products' parting", "ΔH_kJ_per_mol": 304, "log10_of_the_prefactor_of_exp(−ΔH/RT)_per_s": 20.3}}, "300 °C": {"log10_of_the_rate_per_s": {"ωB97M-V": -7.3, "PBE0-D3(BJ)": -5.8, "r²SCAN-D4": -5.1, "ωB97M(2)": -8.1, "CCSD(T)": -9.2}, "spread_across_methods_in_powers_of_ten": 4.1, "in_ωB97M-V": {"set_by": "the products' parting", "ΔH_kJ_per_mol": 303, "log10_of_the_prefactor_of_exp(−ΔH/RT)_per_s": 20.3}}, "400 °C": {"log10_of_the_rate_per_s": {"ωB97M-V": -3.1, "PBE0-D3(BJ)": -1.9, "r²SCAN-D4": -1.3, "ωB97M(2)": -3.8, "CCSD(T)": -4.8}, "spread_across_methods_in_powers_of_ten": 3.5, "in_ωB97M-V": {"set_by": "the products' parting", "ΔH_kJ_per_mol": 302, "log10_of_the_prefactor_of_exp(−ΔH/RT)_per_s": 20.3}}}, "species": [{"species": "Zn(NEt2)2", "name": "bis(diethylamido)zinc", "formula": "C8H20N2Zn", "spin": "singlet", "starts_relaxed": {"by the learned potential": 52, "by DFT, until clearly higher": 1}, "in_PBE0-D3(BJ)": {"bonds_to_the_centre": [{"ligand": "NEt2", "count": 2, "distances_Å": {"Zn–N": 1.801}, "bond_order": 0.53, "relaxed_force_constant_N_per_m": 347, "ligand's_intrinsic_charge_e": -0.67}], "angles_degrees": {"N–Zn–N": [180]}, "centre's_charge_e": {"intrinsic": 1.34, "Bader": 1.07}, "dipole_moment_D": 0.01, "highest_filled_level_eV": -5.58, "orbital_gap_eV": 5.37, "zero_point_energy_kJ_per_mol": 723.9, "entropy_at_298_K_J_per_mol_K": 520, "strongest_harmonic_infrared_bands_[cm⁻¹,km/mol]": [[1228, 154], [1252, 182], [2941, 566], [2943, 231], [3123, 157]], "atoms_Å": "Zn 0.000 0.000 0.000; C 0.384 1.466 -2.598; C -0.771 0.494 -2.704; N -0.997 -0.228 -1.482; C -2.091 -1.156 -1.560; C -2.306 -1.910 -0.266; H 0.200 2.210 -1.816; H 1.316 0.944 -2.359; H 0.536 2.002 -3.536; H -1.679 1.048 -2.995; H -0.573 -0.206 -3.533; H -3.023 -0.628 -1.825; H -1.922 -1.882 -2.373; H -3.141 -2.607 -0.349; H -2.528 -1.223 0.556; H -1.416 -2.488 0.003; C 2.443 -1.599 0.718; C 2.159 -0.561 1.780; N 0.994 0.227 1.484; C 0.706 1.220 2.481; C -0.517 2.043 2.143; H 1.605 -2.295 0.616; H 3.330 -2.184 0.964; H 2.616 -1.129 -0.255; H 2.042 -1.067 2.753; H 3.044 0.089 1.890; H 1.568 1.898 2.608; H 0.557 0.744 3.465; H -0.717 2.789 2.914; H -1.405 1.409 2.058; H -0.384 2.573 1.195"}}, {"species": "Zn(NEt2)", "name": "(diethylamido)zinc", "formula": "C4H10NZn", "spin": "doublet", "⟨S²⟩_in_ωB97M-V": 0.755, "starts_relaxed": {"by the learned potential": 32, "by DFT, until clearly higher": 3}, "in_PBE0-D3(BJ)": {"bonds_to_the_centre": [{"ligand": "NEt2", "count": 1, "distances_Å": {"Zn–N": 1.893}, "bond_order": 0.55, "relaxed_force_constant_N_per_m": 132, "ligand's_intrinsic_charge_e": -0.68}], "centre's_charge_e": {"intrinsic": 0.67, "Bader": 0.47}, "centre's_intrinsic_spin_population": 0.66, "dipole_moment_D": 0.43, "highest_filled_level_eV": -5.37, "orbital_gap_eV": 2.91, "zero_point_energy_kJ_per_mol": 359.6, "entropy_at_298_K_J_per_mol_K": 383, "strongest_harmonic_infrared_bands_[cm⁻¹,km/mol]": [[1202, 55], [2933, 222], [2961, 111], [3096, 69], [3128, 50]], "atoms_Å": "Zn 0.000 0.000 0.000; C -0.083 -2.678 1.506; C 0.976 -2.674 0.424; N 1.336 -1.341 0.012; C 2.334 -1.333 -1.028; C 2.701 0.068 -1.466; H -1.026 -2.255 1.140; H 0.242 -2.091 2.367; H -0.295 -3.694 1.844; H 1.878 -3.175 0.810; H 0.635 -3.293 -0.424; H 3.239 -1.832 -0.645; H 2.023 -1.922 -1.908; H 3.037 0.665 -0.615; H 3.501 0.052 -2.209; H 1.846 0.578 -1.924"}}, {"species": "NEt2", "name": "diethylaminyl radical", "formula": "C4H10N", "smiles": "CC[N]CC", "spin": "doublet", "⟨S²⟩_in_ωB97M-V": 0.754}], "run_times": ["search over shapes, conformers and spins, with the learned potential OrbMol-v2, 3 runs (15 to 31 atoms): 29 to 219 s each on 4 vCPUs (AMD EPYC, Intel Xeon).", "PBE0-D3(BJ) relaxations and vibrations, in the DFT code (31 atoms): 205 s on 16 vCPUs (AMD EPYC).", "single points in four functionals, with PBE0's charges and bond orders, in the DFT code (31 atoms): 132 s on 16 vCPUs (AMD EPYC).", "PBE0-D3(BJ) relaxations and vibrations, in the DFT code (16 atoms): 238 s on 8 vCPUs (AMD EPYC).", "single points in four functionals, with PBE0's charges and bond orders, in the DFT code (16 atoms): 95 s on 8 vCPUs (AMD EPYC).", "PBE0-D3(BJ) relaxations and vibrations, in the DFT code (15 atoms): 48 s on 4 vCPUs (AMD EPYC).", "single points in four functionals, with PBE0's charges and bond orders, in the DFT code (15 atoms): 64 s on 4 vCPUs (AMD EPYC).", "CCSD(T) in a triple-zeta basis, and MP2 in a quadruple-zeta one, in the DFT code (31 atoms): 43 s on one H200.", "CCSD(T) in a triple-zeta basis, and MP2 in a quadruple-zeta one, in the DFT code, in which at least one calculation stopped for want of memory (16 atoms): 100 s on 16 vCPUs (AMD EPYC).", "CCSD(T) in a triple-zeta basis, and MP2 in a quadruple-zeta one, in the DFT code (16 atoms): 642 s on 32 vCPUs (Intel Xeon).", "CCSD(T) in a triple-zeta basis, and MP2 in a quadruple-zeta one, in the DFT code (15 atoms): 129 s on 16 vCPUs (AMD EPYC).", "PBE0-D3(BJ) single points of the two unrelaxed fragments, in the DFT code (16 atoms): 12 s on 8 vCPUs (AMD EPYC)."]}